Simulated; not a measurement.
{"formula": "Ba3ZnGa3", "space_group": "C2/m", "property": "orbital make-up of the electronic states", "method": {"name": "r²SCAN, with Löwdin's projections of the states", "program": "our DFT code", "known_error": "In our tests on 61 crystals, our DFT code and VASP agreed within 0.05 eV on a centre and 1 point on a share nine times in ten, but another choice of orbitals often changes a share by 10 to 60% of itself, and typically moves a centre by 0.1 eV, or by 0.3 for an early metal's d and 0.7 for a metal's p."}, "notes": ["Our DFT code projects the states on free atoms' orbitals, made orthogonal by Löwdin's method, and our own script averages over energy, so counts and shares are approximate.", "A shell's centre is the mean energy of the middle 80% of its filled states, over all its element's atoms, and its marks are the means around their 10% and 90% points. Its count includes its share of the bonds, so a formally empty shell has one too.", "In our tests against measurement (in arXiv:1505.05245 and arXiv:2007.11150), r²SCAN put the d states of Zn and Cd 1.6 to 3.2 eV too high.", "Energies are from the Fermi level, and states are counted down to −17 eV. A shell may have gaps between its marks, so its centre is a mean and needn't be a level. Weight in a distant band can pull a mark far out, and the centre too.", "Densities of states are of both spins, and are converged to about 5%, except beside narrow peaks and in dips. Those at the Fermi level are averaged over about 0.1 eV, so beside a steep edge they take in its tail.", "The rest of the states lies in shells that aren't named, such as most elements' outer s, or in no orbital, as between the atoms. Most metals' empty p shells aren't projected on, so their neighbours' counts and shares take in part of that weight.", "The empty d shell of Ba is projected on for the shares, and not for the counts.", "The d shell of Ba is wide enough to take in part of the neighbours' states, so its weight at the Fermi level can be too high.", "These states are calculated without spin–orbit coupling, which would split Ba 5p."], "caution": "The crystal's structure or ground state is in some doubt; see the notes after the results.", "values": {"filled_shells": {"Ba 5p": {"electrons_per_atom": 5.9, "centre_eV": -14.02, "lower_mark_eV": -14.4, "upper_mark_eV": -13.8}, "Zn 3d": {"electrons_per_atom": 10.0, "centre_eV": -7.17, "lower_mark_eV": -7.4, "upper_mark_eV": -7.0}, "Ga 4s": {"electrons_per_atom": 1.5, "centre_eV": -5.61, "lower_mark_eV": -7.6, "upper_mark_eV": -2.7}, "Ga 4p": {"electrons_per_atom": 2.9, "centre_eV": -1.49, "lower_mark_eV": -6.5, "upper_mark_eV": -0.3}}, "states_at_the_fermi_level_per_eV_per_atom": 0.44, "mean_states_per_eV_per_atom_in_ranges_from_the_fermi_level": {"−1.5 to 0 eV": 0.74, "−0.3 to 0 eV": 0.55, "0 to 0.3 eV": 0.38, "0 to 1.5 eV": 0.69}, "shares_at_the_fermi_level_percent": {"Ga 4p": 45, "Ba 5d": 42, "Ga 4s": 2, "the rest": 11}, "states_at_the_fermi_level_per_eV_per_atom_of_its_element": {"Ba 5d": 0.43, "Zn 3d": 0.01, "Ga 4s": 0.019, "Ga 4p": 0.46}}, "structure": {"cell": {"a": 13.016, "b": 4.464, "c": 16.196, "beta": 109.13}, "sites": [["Ba", "4i", 0.0137, 0, 0.3889], ["Ba", "4i", 0.1133, 0, 0.9242], ["Ba", "4i", 0.2393, 0, 0.2333], ["Zn", "4i", 0.2903, 0, 0.6159], ["Ga", "4i", 0.3056, 0, 0.4625], ["Ga", "4i", 0.4113, 0, 0.9226], ["Ga", "4i", 0.4622, 0, 0.771]], "relaxed_in": "r²SCAN", "starting_structure": "a calculated one from the Alexandria database"}, "ground_state": {"method": "r²SCAN", "program": "our DFT code", "energy_above_hull_meV_per_atom": 53, "magnetic_order": "antiferromagnetic"}, "notes_on_the_results": {"notes": ["Within 1.5 eV of the Fermi level the density of states, per eV and atom and averaged over about 0.1 eV, is highest (1.03) at −0.50 eV. It stays above half of that from −1.48 to −0.12 eV. Within 1.5 eV of the Fermi level it is lowest (0.35) at +0.15 eV.", "The remaining notes are on the crystal's structure and ground state.", "Only some starts reach its moments, and DFT often gives such a metal moments that the real one lacks, so this one's may not be real."]}, "run_times": {"this_property": ["Our DFT code, r²SCAN single point with density of states, 2 runs (28 atoms, 90 k-points, 400-point k-mesh for the density of states, spin-polarised): 10 to 15 min each on 16 vCPUs (AMD EPYC).", "Of these, the runs added for the analysis of the shells (methods run: r²SCAN) used 4.0 vCPU-hours.", "Of these, the runs added for the analysis of the Fermi level (methods run: r²SCAN) used 2.7 vCPU-hours.", "A calculation may also rest on runs that weren't added for it."]}}